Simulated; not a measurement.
{"material": "amorphous In₂₀Ge₁₉Te₆₁", "family": "selector and phase-change alloys", "design": {"base": "Te", "second": "Ge", "second_percent": 19, "third": "In", "third_percent": 20, "fourth": null, "fourth_percent": 0}, "nominal_atomic_percent": {"Ge": 19.0, "In": 20.0, "Te": 61.0}, "method": "One cell of this glass, which learned potentials quenched from the melt and DFT then relaxed. One cell's values scatter about the glass's. The melts were cooled under a load, which was chosen to bring six trial glasses near their measured densities. So fast a quench leaves more disorder than a real glass has, and the composition may really crystallise or unmix. VASP then calculated the cells in r²SCAN+rVV10 at one k-point, without spin. A cell counts as relaxed if no force is over 0.15 eV/Å. A learned potential proposes how the ions follow a strain or a field, and directions in which it slides are pinned. That can leave one cell's modulus a fifth too high. The moduli are Voigt's averages, an upper bound. Neighbours are counted within 0.4 Å of the sum of their covalent radii but not across four-membered rings, and their means are over the atoms. The mean bond length averages each kind of bond's median. The formation energy is from the elements' crystals and molecules, whose runs had their own cutoff and k-meshes, with no correction. The electrons' responses are plain r²SCAN's. The spectrum is of independent electrons on a finer mesh, with the empty bands raised by HSE06's shift. Tauc's line is fitted where α is 100,000 to 400,000 per cm. The index is at 1550 nm, from that spectrum alone. The index leaves out the defects' absorption, below the Tauc gap or under 0.25 eV in r²SCAN. A nearly gapless cell's index can be a fifth from the others'.", "check_against_measurements": {"summary": "Against measurements on chalcogenide films and glasses, this method's mean error, and its root-mean-square error in a change, were: density 3% low and 4% (32 cases, and 1 with no value); Young's modulus 14% low and 20% (32 cases); index 7% high and 11% (18 cases); dielectric constant κ 4% high and 24% (8 cases, and 2 with no value); Tauc gap 22% low and 29% (27 cases). Over amorphous materials of all sorts, they were 1% high and 2% for 50 bond lengths, and 1% high and 13% for 53 coordination numbers. Between like materials the Tauc gap did no better than predicting no change. There were too few cases to judge dielectric constant κ. No formation energy or thermal conductivity was compared.", "properties": {"density": {"bar": "met", "least_change_taken_as_resolved": "10%"}, "Young's modulus": {"bar": "missed, with an error in a change of 20%, against a bar of 13% and 44% for predicting no change", "least_change_taken_as_resolved": "22%"}, "refractive index": {"bar": "missed, with an error in a change of 11%, against a bar of 3.5% and 22% for predicting no change", "least_change_taken_as_resolved": "13%"}, "mean bond length": {"bar": "missed, with an error in a change of 2.7% among films, against a bar of 2% and 22% for predicting no change", "least_change_taken_as_resolved": "4%"}, "mean coordination number": {"bar": "missed, with an error in a change of 13% (15% among films), against a bar of 10% and 69% for predicting no change", "least_change_taken_as_resolved": "17%"}}, "failed": {"Tauc gap, between like materials": "an error in a change of 29%, against a bar of 9% and 24% for predicting no change"}}, "atoms_in_the_cell": {"Ge": 19, "In": 20, "Te": 61}, "density_g_per_cm3": 5.611, "youngs_modulus_gpa": 24.653, "mean_coordination": 3.06, "mean_bond_length_angstrom": 2.817, "formation_energy_ev_per_atom": -0.122, "bulk_modulus_gpa": 20.657, "shear_modulus_gpa": 9.474, "failures": [], "structure_from_the_learned_potential": {"cubic_cell_side_angstrom": 14.894, "positions_angstrom": {"Ge": [[2.256, 3.694, 0.298], [2.799, 2.265, 11.854], [5.388, 13.293, 6.715], [3.103, 12.61, 9.292], [7.643, 7.102, 9.868], [10.121, 3.316, 5.86], [0.421, 7.566, 8.14], [1.89, 10.552, 5.498], [1.424, 7.286, 14.884], [6.138, 10.468, 10.763], [12.071, 8.216, 6.377], [10.366, 12.339, 0.553], [9.471, 4.956, 13.807], [0.17, 1.269, 8.792], [2.136, 10.702, 13.176], [6.169, 3.949, 3.147], [13.245, 8.369, 12.79], [1.509, 6.557, 12.379], [11.893, 2.127, 10.333]], "In": [[7.194, 3.132, 7.924], [14.25, 13.12, 11.727], [6.139, 2.124, 0.298], [10.339, 12.938, 11.532], [13.04, 5.752, 0.457], [6.588, 2.946, 11.686], [8.385, 10.002, 1.979], [11.502, 4.61, 9.005], [10.048, 6.349, 3.305], [9.221, 9.252, 12.722], [3.201, 11.199, 2.092], [10.31, 11.334, 4.649], [7.22, 14.243, 9.909], [3.95, 7.088, 9.005], [1.977, 14.533, 0.657], [2.446, 0.307, 5.289], [8.715, 0.008, 3.775], [11.227, 1.805, 1.285], [13.877, 13.393, 3.068], [4.085, 7.714, 4.581]], "Te": [[5.215, 0.711, 4.791], [12.523, 6.379, 4.563], [7.757, 12.219, 3.88], [4.449, 13.409, 1.07], [9.161, 3.727, 3.443], [3.901, 2.474, 1.941], [12.552, 14.021, 0.613], [12.729, 3.354, 6.464], [11.229, 10.252, 2.171], [12.542, 12.757, 5.534], [9.057, 5.252, 7.335], [8.668, 1.794, 10.2], [12.535, 0.812, 7.894], [13.773, 10.2, 6.343], [1.626, 5.637, 9.585], [8.407, 0.623, 1.037], [10.342, 6.874, 0.519], [12.199, 0.074, 12.274], [0.555, 11.033, 2.94], [1.447, 14.568, 10.514], [8.814, 1.091, 6.519], [5.473, 6.575, 6.705], [3.373, 9.128, 0.056], [2.682, 9.58, 8.267], [13.187, 3.655, 2.217], [5.405, 7.823, 11.326], [0.968, 1.727, 13.893], [5.337, 10.659, 8.088], [1.577, 5.605, 2.015], [4.697, 14.869, 8.838], [8.805, 9.572, 9.949], [1.586, 13.0, 6.727], [5.115, 3.998, 9.609], [11.466, 0.53, 4.043], [5.168, 3.526, 5.679], [7.833, 7.972, 4.046], [11.259, 12.566, 8.924], [1.291, 7.776, 4.275], [0.639, 9.259, 11.545], [3.495, 4.721, 13.139], [11.422, 10.959, 13.337], [0.737, 0.705, 3.04], [14.434, 3.087, 10.502], [13.859, 5.604, 12.616], [5.035, 0.884, 12.843], [9.738, 6.526, 11.7], [7.096, 9.511, 14.502], [9.637, 9.199, 6.347], [1.01, 5.805, 6.211], [13.565, 11.227, 9.843], [12.603, 7.319, 8.828], [6.868, 4.686, 13.988], [14.04, 8.469, 0.567], [5.633, 6.57, 2.45], [4.564, 10.502, 4.449], [7.953, 12.823, 7.591], [1.755, 2.371, 7.098], [3.988, 12.061, 12.044], [10.944, 2.909, 13.444], [7.715, 13.031, 12.338], [0.337, 12.291, 14.293]]}}, "structure_relaxed_by_dft": {"cubic_cell_side_angstrom": 15.025, "positions_angstrom": {"Ge": [[2.417, 3.623, 0.261], [2.759, 2.261, 11.905], [5.504, 13.408, 6.797], [3.234, 12.639, 9.444], [7.661, 7.234, 9.968], [10.154, 3.44, 6.028], [0.47, 7.49, 8.017], [1.838, 10.604, 5.551], [1.437, 7.213, 14.975], [6.217, 10.612, 10.909], [12.203, 8.419, 6.315], [10.457, 12.398, 0.555], [9.546, 4.947, 13.881], [0.102, 1.236, 8.922], [2.212, 10.793, 13.385], [6.25, 4.066, 3.209], [13.439, 8.464, 12.946], [1.552, 6.616, 12.337], [11.99, 2.141, 10.573]], "In": [[7.202, 3.291, 7.94], [14.493, 13.262, 11.91], [6.235, 1.986, 0.161], [10.555, 13.105, 11.687], [13.172, 5.753, 0.431], [6.617, 2.959, 11.732], [8.425, 10.14, 2.02], [11.464, 4.762, 9.341], [10.076, 6.454, 3.272], [9.276, 9.356, 12.882], [3.292, 11.282, 2.153], [10.435, 11.455, 4.585], [7.388, 14.39, 9.956], [3.951, 7.084, 9.049], [2.019, 14.61, 0.66], [2.467, 0.281, 5.377], [8.771, 0.118, 3.816], [11.38, 1.689, 1.254], [14.094, 13.457, 3.078], [4.015, 7.798, 4.592]], "Te": [[5.251, 0.717, 4.887], [12.578, 6.578, 4.486], [7.876, 12.393, 3.907], [4.51, 13.527, 1.122], [9.161, 3.821, 3.607], [4.101, 2.455, 1.923], [12.677, 14.049, 0.67], [12.722, 3.385, 6.703], [11.298, 10.27, 2.153], [12.629, 12.974, 5.485], [9.07, 5.409, 7.427], [8.734, 1.908, 10.21], [12.54, 0.728, 8.104], [13.854, 10.468, 6.441], [1.613, 5.602, 9.59], [8.503, 0.549, 1.022], [10.428, 6.883, 0.464], [12.46, 0.093, 12.412], [0.611, 11.088, 2.962], [1.483, 14.67, 10.581], [8.79, 1.189, 6.556], [5.437, 6.597, 6.686], [3.374, 9.158, 0.122], [2.666, 9.541, 8.247], [13.194, 3.657, 2.215], [5.389, 8.004, 11.384], [1.033, 1.668, 14.0], [5.288, 10.781, 8.281], [1.553, 5.44, 1.952], [4.776, 14.929, 8.968], [8.882, 9.673, 10.086], [1.671, 13.081, 6.835], [5.165, 4.143, 9.705], [11.533, 0.636, 4.096], [5.148, 3.583, 5.695], [7.86, 8.093, 4.084], [11.486, 12.717, 9.064], [1.206, 7.813, 4.215], [0.715, 9.412, 11.706], [3.516, 4.735, 13.207], [11.537, 11.018, 13.455], [0.783, 0.685, 3.058], [14.559, 3.111, 10.598], [13.99, 5.666, 12.694], [5.045, 0.848, 12.835], [9.725, 6.648, 11.826], [7.14, 9.775, 14.63], [9.752, 9.364, 6.335], [0.878, 5.743, 6.049], [13.693, 11.272, 10.153], [12.773, 7.439, 8.7], [6.938, 4.625, 14.104], [14.183, 8.461, 0.612], [5.707, 6.722, 2.488], [4.577, 10.586, 4.549], [8.069, 12.916, 7.674], [1.681, 2.34, 7.191], [4.072, 12.141, 12.232], [11.006, 2.864, 13.552], [7.916, 13.321, 12.473], [0.373, 12.382, 14.496]]}}, "run_times": ["melt and quench on a learned NEP in LAMMPS, and an anneal on PET-MAD-S 1.6, 6 runs (100 atoms): 1,054 to 1,424 s each on 4 vCPUs (AMD EPYC).", "r²SCAN+rVV10 relaxation in VASP, 6 runs (100 atoms): 400 to 1,157 s each on 16 vCPUs (AMD EPYC, Intel Xeon).", "r²SCAN response to a field in VASP, 3 runs (100 atoms): 2,599 to 8,331 s each on 16 vCPUs (AMD EPYC).", "r²SCAN+rVV10 force constants in VASP, 3 runs (100 atoms): 586 to 1,997 s each on 16 vCPUs (AMD EPYC, Intel Xeon).", "r²SCAN+rVV10 elastic constants in VASP, 6 runs (100 atoms): 774 to 1,671 s each on 16 vCPUs (AMD EPYC, Intel Xeon).", "HSE06 levels in VASP, 4 runs (100 atoms): 136 to 308 s each on 16 vCPUs (AMD EPYC).", "r²SCAN optical spectrum in VASP, 4 runs (100 atoms): 415 to 808 s each on 16 vCPUs (AMD EPYC).", "r²SCAN response to a field in VASP, with no result: 8,748 s on 16 vCPUs (AMD EPYC)."]}